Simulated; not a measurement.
{"step": "NiCl2* → NiCl* + Cl*", "face": "NiSi(010)", "about": "Part of a network of reactions for the thermal atomic layer deposition of NiSi on itself. The slab was cut from the crystal at rev-vdW-DF2's lattice (a = 5.156, b = 3.364, c = 5.600 Å), and is 6.7 Å thick, with its lowest 40% of atoms held and Ni and Si outermost. In rev-vdW-DF2 its surface energy is 16% above that of the lowest face that was tried, (111), at chemical potentials midway between those of the film's equilibria with its two neighbouring solids. In rev-vdW-DF2's tests of this slab with Cl, CO and an adatom, a finer k-mesh than the energies' moved an energy of adsorption by up to 0.01 eV (0.9%), a wider cell (where the site was the same) by 0.05 eV (3.9%), and more held layers by 0.03 eV (2.3%), where the percentages are of those energies' mean size. Large adsorbates in the wide cell also shift the top atoms sideways, by up to 0.5 Å, which those tests don't cover. ", "method": "Plane-wave PAW DFT in our DFT code. rev-vdW-DF2 made the structures and vibrations, from starts that learned potentials proposed, and r²SCAN+rVV10, optB88-vdW and RPBE are single points on those structures. optB88-vdW is close kin to rev-vdW-DF2, so their agreement shows little, and RPBE has no dispersion, so it binds large fragments too weakly. A star marks what is adsorbed. Each fragment is alone in its cell on a clean face, where a film that grows is crowded and rough. Energies are electronic, with no zero-point energy unless they say so. The slab is Ni40Si40, with its lowest 32 atoms held, in a cell of 1.16 nm² by 22.5 Å, with a dipole correction. Its k-mesh is 2×2 shifted for structures and 3×3 shifted for energies, which are extrapolated from a Gaussian smearing of 0.2 eV. Each energy had a search for lower electronic states. rev-vdW-DF2's also tested for a magnet, and the other methods have spin only where it found one. Wavenumbers are with the slab held still, so by the reduced mass the stretch of a bond to one of its atoms is too low, by up to about half where that atom is much the lighter. Reactants and products are each at their lowest found, and apart, from runs that aren't among those timed here. For a metal complex that any cycle doses, a whole silane, H2, O2, O3 and N2O, that is only among the forms in which it lands from the gas. Free molecules and solids were relaxed in rev-vdW-DF2 too, in cells and meshes of their own, and each method has one cutoff for them and the slab. Atoms count as bonded within 1.22 times the sum of their covalent radii plus 0.1 Å, and hollows of different stacking aren't told apart.", "search": "The learned potential PET-MAD began 18 scans and 40 guesses with the bonds half made, and refined the lowest, which it also tried at 24 other places. Another learned potential climbed from 32 copies of the lowest tops. DFT tried 3 of the lowest paths, and a lower one may exist. Moves between sites and conformers are taken to be faster than the step. One calculator jumped between all these structures, which is the likely cause of any warning on its trajectory's energy.", "known_errors": ["Against 15 barriers of small molecules on Ru, Rh, Ir and NiAl, derived from measurements (three are those of functionals that match molecular beams, one of them RPBE), the mean absolute error was 0.41 eV (46% of the mean size) in rev-vdW-DF2, 0.50 (55%) in r²SCAN+rVV10, 0.35 (39%) in optB88-vdW and 0.16 (18%) in RPBE. On average rev-vdW-DF2 put the 7 from the gas 0.56 eV (77%) too low, the 5 splittings on the surface 0.29 eV (31%) too low and the 3 recombinations 0.28 eV (22%) too high. In rev-vdW-DF2, 29 differences between them of over 0.2 eV (0.87 on average) were 58% off, and 86% had the right sign. So rev-vdW-DF2 missed our pass mark (0.2 eV and 25%, with differences under 50% off and 85% right in sign). RPBE met it. Trends between faces are barely tested. No measured case had a halogen, a precursor or a large ligand, or was on Mo or a silicide.", "In all 26 whole reactions that were checked against tabulated enthalpies (of metal halides, carbonyls and RuO₄), all four methods put the way from the gaseous precursor to the film too far uphill, by a mean 1.6 to 1.9 eV a molecule (47% to 57% of the mean size). Their spread doesn't show this error, and how it's shared among the steps is unknown.", "A random 162 steps were searched again on PET-MAD alone, about three times as hard and from another seed. In rev-vdW-DF2 its top was over 0.1 eV lower (about 14% of a typical barrier) in 24, and that much higher in 11. Only 10 of the lower ones were converged saddles that lead to the products, and those were at most 0.5 eV lower.", "As a test of the program alone, VASP made r²SCAN+rVV10 single points on the same structures for 1099 steps of smaller fragments without spin. Its barriers differed from our DFT code's by a mean 0.004 eV (0.6% of their mean size), and by at most 0.03."], "outcome": "The top is a saddle that was converged on DFT's forces, with a negative curvature along its mode. DFT relaxations from its two sides gave the structures before and after it. Those could stop at 0.05 eV/Å, so either may be a shelf and no true minimum.", "top_above_the_reactants_eV": {"rev-vdW-DF2": 0.02, "r²SCAN+rVV10": 0.05, "optB88-vdW": -0.01, "RPBE": 0.02, "range": "0.06 eV, of values near zero (0.06 eV without RPBE)"}, "top_above_the_free_molecule_eV": {"rev-vdW-DF2": -3.83, "r²SCAN+rVV10": -3.67, "optB88-vdW": -3.72, "RPBE": -2.66, "range": "1.17 eV, 34% of their mean size (0.16 eV without RPBE)", "signs": "agree"}, "reaction_energy_eV": {"rev-vdW-DF2": -0.52, "r²SCAN+rVV10": -0.62, "optB88-vdW": -0.56, "RPBE": -0.51, "range": "0.11 eV, 20% of their mean size (0.10 eV without RPBE)", "signs": "agree"}, "rates": {"about": "By transition-state theory, at kT/h over the highest in free energy of the top and the two sides, with no tunnelling, diffusion or count of equivalent paths. Where two fragments meet, a constant is per site, and is to be multiplied by both coverages. The adsorbate's atoms vibrate harmonically on a rigid slab, with imaginary modes and those under 50 cm⁻¹ raised to that, which understates the entropy of what is loosely bound.", "°C": [200, 300, 400], "forward": {"rev-vdW-DF2_zero_point_change_to_the_top_eV": 0.0, "rev-vdW-DF2_prefactor_over_the_top_at_300_°C_per_s": "1.8e+12", "log10_rate_constant_per_s": {"rev-vdW-DF2": [12.1, 12.1, 12.1], "r²SCAN+rVV10": [11.7, 11.8, 11.9], "optB88-vdW": [12.4, 12.4, 12.4], "RPBE": [12.0, 12.1, 12.1], "range": [0.7, 0.6, 0.5], "range_without_RPBE": [0.7, 0.6, 0.5]}}, "backward": {"rev-vdW-DF2_zero_point_change_to_the_top_eV": -0.01, "rev-vdW-DF2_prefactor_over_the_top_at_300_°C_per_s": "1.6e+12", "log10_rate_constant_per_s": {"rev-vdW-DF2": [6.5, 7.5, 8.2], "r²SCAN+rVV10": [5.1, 6.4, 7.3], "optB88-vdW": [6.4, 7.4, 8.2], "RPBE": [6.6, 7.6, 8.3], "range": [1.5, 1.2, 1.0], "range_without_RPBE": [1.4, 1.1, 0.9]}}, "from_the_gas": {"about": "Of an ideal gas that is trapped at every collision, and then either leaves or takes this step, on 15 sites a nm².", "collisions_per_site_and_s_at_10_Pa": [7100.0, 6400.0, 5900.0], "log10_chance_per_collision": {"rev-vdW-DF2": [0.0, 0.0, 0.0], "r²SCAN+rVV10": [0.0, 0.0, 0.0], "optB88-vdW": [0.0, 0.0, 0.0], "RPBE": [0.0, 0.0, 0.0], "range": [0.0, 0.0, 0.0], "range_without_RPBE": [0.0, 0.0, 0.0]}}}, "in_rev-vdW-DF2": {"apart": {"NiCl2*": "Ni to 4 Ni and 3 Si; Cl to 1 Si; Cl to 2 Ni", "NiCl*": "Ni to 3 Ni and 3 Si; Cl to 1 Ni", "Cl*": "Cl to 1 Si"}, "along_the_path": {"before": {"eV_against_the_top_on_the_structures_mesh": -0.01, "parting_Ni1–Cl3_Å": 2.59, "bonded": "Ni to 4 Ni and 3 Si; Cl to 2 Ni; Cl to 1 Si"}, "top": {"eV_against_the_top_on_the_structures_mesh": 0.0, "parting_Ni1–Cl3_Å": 2.88, "bonded": "Ni to 4 Ni and 3 Si; Cl to 2 Ni; Cl to 1 Si"}, "after": {"eV_against_the_top_on_the_structures_mesh": -0.05, "parting_Ni1–Cl3_Å": 3.41, "bonded": "Ni to 4 Ni and 3 Si; Cl to 2 Ni; Cl to 1 Si"}}, "at_the_top": {"bonds_to_the_slab_Å": {"Ni1–Si(s)": [2.2, 2.29, 2.31], "Ni1–Ni(s)": [2.52, 2.52, 2.63, 2.67], "Cl2–Ni(s)": [2.33, 2.5], "Cl3–Si(s)": [2.17]}, "own_bonds_Å": {"Ni1–Cl2": 2.27}, "bader_charge_e": -1.29, "bader_charges_e": {"Ni1": -0.12, "Cl2": -0.48, "Cl3": -0.69}, "work_function_eV": {"clean": 5.01, "with_it": 5.23}, "d_band_centre_of_the_bonded_atoms_when_clean_eV": -2.02, "largest_move_of_a_slab_atom_Å": 0.51, "wavenumbers_cm-1": "48 69 103 145 165 189 197 273 286", "structure_Å": "Ni1 0.00 0.00 0.46; Cl2 1.62 -0.13 2.05; Cl3 -1.73 -1.60 2.12; Si(s) 1.11 -0.01 -1.57; Ni(s) -0.59 -1.59 -1.54; Ni(s) -1.17 0.95 -1.56; Si(s) 0.02 2.17 0.08; Si(s) -2.13 -0.77 0.16; Ni(s) 2.02 -1.48 0.20; Ni(s) 2.41 1.05 0.00"}}, "doubts": ["Some of these results are doubtful; see the notes after them."], "notes_on_the_results": {"doubts": ["On a rigid slab the saddle has no imaginary mode, so its lowest one is left out of the rates.", "On PET-MAD the molecule broke as it landed in 17 of 112 tries, so it probably also has a faster way to split than this one."]}, "run_times": ["a search for a fragment's poses with the learned potential PET-MAD (83 atoms): 988 s on 16 vCPUs (Intel Xeon).", "a search for a step's saddles with the learned potential PET-MAD (83 atoms): 720 s on 16 vCPUs (AMD EPYC).", "rev-vdW-DF2 search for a saddle and its ends in our DFT code, with the learned potential PET-MAD choosing the steps, 2 runs (83 atoms): 216 to 1,342 s each on 16 vCPUs (Intel Xeon).", "rev-vdW-DF2 relaxation of a slab in our DFT code (80 atoms): 40 s on 16 vCPUs (Intel Xeon).", "rev-vdW-DF2 single point on a slab in our DFT code, with a search for lower electronic states, 3 runs (80 to 83 atoms): 25 to 476 s each on 16 vCPUs (AMD EPYC, Intel Xeon).", "r²SCAN+rVV10 single point on a slab in our DFT code, with a search for lower electronic states, 2 runs (80 to 83 atoms): 131 to 243 s each on 16 vCPUs (AMD EPYC, Intel Xeon).", "optB88-vdW single point on a slab in our DFT code, with a search for lower electronic states, 2 runs (80 to 83 atoms): 48 to 68 s each on 16 vCPUs (AMD EPYC, Intel Xeon).", "RPBE single point on a slab in our DFT code, with a search for lower electronic states, 2 runs (80 to 83 atoms): 28 to 43 s each on 16 vCPUs (AMD EPYC).", "searches for saddles and their ends with a learned potential, and not DFT (83 atoms): 20 s on one shared H100.", "rev-vdW-DF2 force constants of an adsorbate by finite differences in our DFT code (83 atoms): 236 s on 16 vCPUs (AMD EPYC)."]}